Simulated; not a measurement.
{"formula": "AgNb(PO4)2", "space_group": "C2/m", "property": "point defect", "of": {"defect": "W on Nb's site"}, "method": {"name": "HSE06 supercell at one k-point, with the atoms held where r²SCAN left them after a search in PBEsol, and corrected for its size", "program": "VASP 6.6.1, with our DFT code for the band gap and the permittivities, and pydefect 0.10.1 for the correction"}, "notes": ["Charges from +2 to −1 were calculated, in a supercell of 48 atoms whose images lie 9.6 Å apart. There, at one mean-value k-point, away from Γ, VASP relaxed 15 defect structures with PBEsol, and then, with r²SCAN, the best at each charge that the defect held. A relaxation stops, often at its first step in the second functional, once it is predicted to gain under 4 meV more in the first or 8 meV in the second, and that gain is counted. One that runs out of steps may have up to 50 meV left. The size correction (after Kumagai and Oba) uses a static permittivity of 7.0 to 11.9 by axis.", "Where W has a partly filled d or f shell, its levels are less sure, since its structures and spins come from semilocal functionals, and a hybrid too can misplace such a shell.", "Each charge's spin was chosen at a k-point that splits degenerate levels, and in PBEsol unless another came close there, so a higher one may be the true one. Only the nearest neighbours are listed, so longer bonds may be left out.", "Spin–orbit coupling is left out, though it is strong in the 5d shell of W, so any level or spin that involves that shell is less sure.", "The remaining notes are on the crystal's structure and ground state.", "r²SCAN puts Cu's and Ag's filled d levels too high, so such a compound's gap is typically 0.8 to 1.5 eV too narrow, and can close."], "caution": "Some of these results are doubtful; see the notes after them.", "values": {"host_band_gap_eV": 2.99, "stable_charges": [1, 0, -1], "transition_levels": [{"charges": "+1/0", "above_valence_band_eV": 1.52, "below_conduction_band_eV": 1.47}, {"charges": "0/-1", "above_valence_band_eV": 2.71, "below_conduction_band_eV": 0.29}]}, "structure": {"cell": {"a": 8.635, "b": 5.275, "c": 8.038, "beta": 98.95}, "sites": [["Ag", "2a", 0, 0, 0], ["Nb", "2c", 0, 0, 0.5], ["P", "4i", 0.3177, 0, 0.2892], ["O", "4i", 0.1997, 0, 0.4176], ["O", "4i", 0.2401, 0, 0.1112], ["O", "8j", 0.076, 0.2647, 0.6672]], "relaxed_in": "r²SCAN", "starting_structure": "a calculated one from the Alexandria database"}, "ground_state": {"method": "r²SCAN", "program": "our DFT code", "energy_above_hull_meV_per_atom": 16, "magnetic_order": "none"}, "notes_on_the_results": {"notes": ["VASP then ran HSE06 on three of the defect's structures and on the perfect cell, with the atoms held. Those are the states that were stable in r²SCAN or might become so, with any other spin that lay lowest in PBEsol but that neither of the two could hold, and the hybrid hasn't tested any other charge. The valence-band top is the perfect cell's highest level, moved by r²SCAN's step from its k-point to the true top, and the gap of 3.0 eV is HSE06's by our DFT code.", "As the Fermi level rises through the gap, the defect's charge goes from +1 to 0, then −1. (+1/0) lies 1.52 eV above the valence-band top and 1.47 eV below the conduction-band bottom. (0/−1) lies 2.71 eV above the valence-band top and 0.29 eV below the conduction-band bottom.", "Counting from the valence-band top, the study from r²SCAN's energies, in the same gap, has (+1/0) at 1.77 eV; (0/−1) at 2.67 eV.", "At a charge of +1, it has 6 O at 1.88 to 1.91 Å, where Nb had 6 O at 1.94 to 1.98 Å. At a charge of 0, with one unpaired electron and 89% of the atoms' spin on one W, it has 6 O at 1.95 Å, where Nb had 6 O at 1.94 to 1.98 Å. At a charge of −1, with two unpaired electrons and 88% of the atoms' spin on one W, it has 6 O at 1.98 to 2.01 Å, where Nb had 6 O at 1.94 to 1.98 Å.", "At a charge of −1, HSE06 leaves a force of 1.1 eV/Å, net of any in the perfect cell, on an atom, so that state might gain up to some tenths of an eV by relaxing.", "In the study in r²SCAN, the last electron at a charge of −1 is bound hardly more deeply, if at all, than one that traps itself in the perfect crystal, which gains 0.43 eV with its self-interaction avoided. So it may belong or pass to the host, and that charge may not be stable. In such a compound of Nb, HSE06's gap may be too wide as well as too narrow, and the levels' depths err with it."], "on_the_method": {"known_error": "Twenty donors' levels were 0.13 eV from measured ones on average, but the eight deeper than 0.1 eV were 0.3 off and the worst 1.2."}}, "run_times": {"this_property": ["Our DFT code, r²SCAN single point (12 atoms, 63 k-points): 8 s on 4 vCPUs (Intel Xeon).", "Our DFT code, HSE06 single point with band energies (12 atoms, 63 k-points, bands at 5 k-points): 1.8 min on 16 vCPUs (Intel Xeon).", "Our DFT code, r²SCAN single point with band energies (12 atoms, 108 k-points, bands at 4 k-points): 8 s on 4 vCPUs (Intel Xeon).", "Our DFT code, r²SCAN DFPT Γ-point phonons, permittivity and Born charges with their ground state (12 atoms, 96 k-points, further k-points of its own for the field's response): 28 s on 16 vCPUs (AMD EPYC).", "pydefect, finite-size charge corrections, 16 runs: 2 to 3 s each on 4 vCPUs, summing to 33 s.", "Its runs, timed or not, include those on the perfect crystal, and the semilocal search for the defect's structures."]}}